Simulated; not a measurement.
{"formula": "CaBi(BO3)2", "space_group": "R-3", "property": "lattice thermal conductivity", "of": {"temperature_K": 600}, "method": {"name": "the phonons' Boltzmann equation with three-phonon, four-phonon and isotope scattering but none by spins, and wave-like tunnelling between branches, on forces from r²SCAN", "program": "The DFT code, phono3py 4.13 and FourPhonon 1.3, with our own scripts for the force constants", "known_error": "In our test of r²SCAN near 300 K on 7 crystals with such strongly damped phonons, it was typically a factor of 1.4 from the measured value, and mostly too low. None of those was a metal or a magnet, or held hydrogen."}, "notes": ["The crystal is taken as perfectly ordered, and any mixing of its elements on one kind of site, as in a solid solution, would usually lower the conductivity, and greatly if their masses differ widely.", "The conductivity is a mean over directions, for the perfect lattice as it is at 0 K, whether or not that survives to this temperature.", "The force constants were fitted to the forces in 130 randomly displaced supercells, without the long-range forces of Born charges, for which the crystal's gap in r²SCAN is too narrow.", "The forces are those of the ferromagnetic state that was calculated, at 0 K. Heat that the spins carry is left out, and so is their scattering of phonons. That scattering would lower the lattice's part, above all where the spins are disordered. In our test at 300 K, MnF₂, MnO and MnTe, and NiO and Fe₂O₃ with a U, came out at 0.7 to 1.4 times their measured conductivities, but Cr₂O₃ at 3.4 times.", "The strongest bonds set the cubic forces' share, which says little of a loosely held atom.", "The carriers' medians are weighted by the heat that each mode carries, and that of the free path needn't be the product of the other two. These medians follow whichever modes still carry the heat, so more scattering can raise them.", "Branches are counted from the lowest at each wavevector.", "The phonons' mesh has 1,089 wavevectors, and a listed mode's share of the heat is that of all its equivalent wavevectors together. The modes nearest Γ also stand for the longer waves that the mesh misses, so their shares, and those of the lowest frequencies, depend on the mesh. The four-phonon rates are sampled at random, so the lifetime and share of a mode that is scattered mostly that way can be far off.", "Tunnelling between branches is in the conductivity, and is left out of the shares of the heat and of the medians.", "The heat capacity and the diffusivity too are the vibrations' alone.", "Wavevectors q are in the reciprocal axes of the conventional cell.", "The vibrations are calculated without spin–orbit coupling, which can shift them with such heavy atoms.", "The remaining notes are on the crystal's structure and ground state.", "r²SCAN can choose the wrong magnetic order, or give one to a crystal that really has none."], "caution": "Some of these results are doubtful; see the notes after them.", "values": {"conductivity_W_per_m_K": 2.0, "conductivity_by_axis_W_per_m_K": {"a": 2.2, "b": 2.2, "c": 1.5}, "isotopically_pure_conductivity_W_per_m_K": 2.0, "conductivity_in_100_nm_grains_W_per_m_K": 1.7, "conductivity_by_axis_within_one_100_nm_grain_W_per_m_K": {"a": 1.9, "b": 1.9, "c": 1.3}, "frequency_below_which_heat_is_carried_in_100_nm_grains_cm-1": {"50%": 68, "90%": 198}, "percent_of_heat_by_the_lowest_three_branches_in_100_nm_grains": 73, "lattice_thermal_diffusivity_mm2_per_s": 0.67, "isochoric_heat_capacity_MJ_per_m3_K": 2.95, "heat_carriers": {"median_free_path_nm": 8.7, "median_speed_km_per_s": 2.5, "median_lifetime_ps": 3.0, "percent_of_heat_capacity_that_carries_half_the_heat": 0.88}, "frequency_below_which_heat_is_carried_cm-1": {"50%": 60, "90%": 187}, "percent_of_heat_by_frequency_cm-1": {"0 to 25": 5, "25 to 50": 39, "50 to 75": 20, "75 to 100": 13, "100 to 125": 1, "125 to 150": 4, "150 to 175": 6, "175 to 200": 5, "200 to 225": 2, "225 to 250": 1, "over 250": 5}, "percent_of_heat_by_branch": {"1": 25, "2": 28, "3": 25, "4": 1, "5": 1, "6": 4, "7 to 30": 16}, "modes_that_carry_the_most_heat": [{"branch": 3, "at": "q = (1/11, 0, 0)", "equivalent_wavevectors": 6, "frequency_cm-1": 44, "speed_km_per_s": 6.0, "lifetime_ps": 7.5, "percent_of_heat": 5.9}, {"branch": 2, "at": "q = (1/11, 0, 0)", "equivalent_wavevectors": 6, "frequency_cm-1": 26, "speed_km_per_s": 3.8, "lifetime_ps": 18, "percent_of_heat": 5.4}, {"branch": 3, "at": "q = (0, 0, 1/3)", "equivalent_wavevectors": 2, "frequency_cm-1": 31, "speed_km_per_s": 4.6, "lifetime_ps": 24, "percent_of_heat": 4.0}, {"branch": 1, "at": "q = (1/11, 0, 0)", "equivalent_wavevectors": 6, "frequency_cm-1": 20, "speed_km_per_s": 3.1, "lifetime_ps": 14, "percent_of_heat": 3.0}, {"branch": 1, "at": "q = (0, 1/11, 1/3)", "equivalent_wavevectors": 6, "frequency_cm-1": 29, "speed_km_per_s": 3.1, "lifetime_ps": 13, "percent_of_heat": 2.4}, {"branch": 2, "at": "q = (1/11, 0, 1/3)", "equivalent_wavevectors": 6, "frequency_cm-1": 26, "speed_km_per_s": 2.6, "lifetime_ps": 19, "percent_of_heat": 2.4}, {"branch": 3, "at": "q = (0, 1/11, 1/3)", "equivalent_wavevectors": 6, "frequency_cm-1": 48, "speed_km_per_s": 4.7, "lifetime_ps": 5.1, "percent_of_heat": 2.1}, {"branch": 1, "at": "q = (1/11, 0, 1/3)", "equivalent_wavevectors": 6, "frequency_cm-1": 25, "speed_km_per_s": 2.6, "lifetime_ps": 16, "percent_of_heat": 2.1}], "heat_capacity_weighted_anharmonic_linewidth_percent_of_frequency": 5.1, "cubic_forces_at_classical_thermal_displacements_percent_of_harmonic": 22, "four_phonon_percent_of_heat_carrying_phonons_scattering": 15, "tunnelling_percent_of_conductivity": 22}, "structure": {"cell": {"a": 5.021, "c": 16.737}, "sites": [["Ca", "3a", 0, 0, 0], ["Bi", "3b", 0, 0, 0.5], ["B", "6c", 0, 0, 0.2445], ["O", "18f", 0.0023, 0.2752, 0.246]], "relaxed_in": "r²SCAN", "starting_structure": "a calculated one from the Alexandria database"}, "ground_state": {"method": "r²SCAN", "program": "dft", "energy_above_hull_meV_per_atom": 45, "magnetic_order": "ferromagnetic", "kind_of_order_is_decided_in_this_method": false}, "notes_on_the_results": {"notes": ["The conductivity would be 15% higher without four-phonon scattering, and unchanged in the relaxation-time approximation.", "Our own correction for the longest sound waves, which phono3py's mesh samples poorly, gives 10% of the conductivity.", "The grains' walls are taken to scatter every phonon. The conductivity in grains includes 0.44 W/(m K) of tunnelling, which was calculated again with the walls' scattering added to the modes' widths. The values by axis within one grain include tunnelling.", "Tunnelling isn't calculated again for the mean values without four-phonon scattering and with one isotope of each element, but is held at 0.44 W/(m K).", "By the fitted force constants, the lowest optical mode at Γ is 114 cm⁻¹, with 75% of its kinetic energy on O and 13% on Ca; and the lowest mode of the waves that double the cell, at q = (0, 1/2, 1), is 57 cm⁻¹, with 70% of its kinetic energy on Bi, 15% on Ca and 14% on O. A mode can be low because its atoms are heavy, so these shares needn't show which atom is held most loosely.", "At 600 K its phonons are strongly damped. Heat then also shifts their frequencies, which is left out, and can change the value by a third or more.", "A separate calculation of its harmonic spectrum, by frozen waves, found no imaginary mode at its own wavevectors.", "The remaining notes are on the crystal's structure and ground state.", "The magnetic order is undecided, since a rougher run with opposed spins, which are slight within the atomic spheres, ended near or below parallel spins and wasn't followed up.", "In r²SCAN, a gap as narrow as this crystal's is often half the real one, or less.", "By the formula's charges, its Bi has a partly filled s shell, so in the real crystal those ions may split into two valences, and have no moments. In our tests the lowest forms of BaBiO₃, SrBiO₃ and BiO₂ had two Bi sites and no moments."]}, "run_times": {"this_property": ["Drawing of randomly displaced supercells: 2 s on 4 vCPUs (AMD EPYC).", "r²SCAN single point, 146 runs (spin-polarised): from 13 s (30 atoms, 36 k-points) to 1.9 min (50 atoms, 84 k-points) on 16 vCPUs, summing to 78 min.", "phono3py and FourPhonon, phonon Boltzmann transport with three-phonon scattering and randomly sampled four-phonon processes, after a fit of force constants to given forces (10 atoms, 1,089 three-phonon q-points): 4.0 min on 16 vCPUs (AMD EPYC).", "Together these used 22 vCPU-hours."]}}